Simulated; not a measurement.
{"material": "amorphous SiO₂/largely crystalline HfO₂ with an oxide layer of 50% Ta and 50% Y, at 3.6×10¹⁴ cations/cm²", "family": "thinner and thicker dipole layers between amorphous silica and largely crystalline hafnia", "design": {"dopant": "Y", "codopant": "Ta", "share": 50, "cations": 4}, "added_cations_1e14_per_cm2": {"Ta": 1.81, "Y": 1.81}, "method": "Learned potentials made this structure. NEP89 quenched the two films, and PET-MAD relaxed them, and then, with every mass set to 25 u, melted the middle of the stack at 5000 K, held it at 3200 K for 4.5 ps, cooled it to 1400 K in 9 ps and then to 100 K, and relaxed it. r²SCAN at 500 eV (PAW, Γ point, dipole correction) then relaxed it for up to 12 steps, towards 0.12 eV/Å. Atoms tagged 0 stayed where the potentials put them, and those tagged 2 moved as one body. The undoped stacks' and crystalline oxides' values were calculated beforehand in the DFT code, with the same PAW files. A threshold shift is the vacuum step of a blank, which is the same stack with a layer of HfO₂, less this stack's. The blank's layer has as many cations as this one. What HSE06 adds to the blank is taken from a blank with eight. No cell was tested for whether bonds still join the silica to the hafnia.", "check_against_measurements": "At this dose the method failed its check. With La, Al and Y, mean shifts from the blank were 0.165 V off, where predicting no shift gives 0.166, though the three came out in the measured order. From the stack with no layer, which wasn't the check's zero, they were 0.05 V off. The measured values were interpolated or scaled from other doses, and the other elements and quantities are unchecked at this one. Measured with Ta alone, in other stacks: about +0.1 V from a cap of unknown dose (Sato et al., VLSI Symposium 2008). Measured with Y alone, in other stacks: −0.14 V for 0.1 nm of its oxide, and −0.22 V for 0.7 nm (Zheng et al., IEEE Transactions on Electron Devices, 2022).", "limits": "There is no silicon channel, gate metal or fixed charge, and the layer was put at the interface by hand. The potentials have no explicit long-range electrostatics. PET-MAD's energies favour large dipoles more than r²SCAN's do, so it probably exaggerates differences between layers. The slab's free faces can set its gap. The melt's height is fixed by an assumed volume for each oxide, which the added thickness mostly repeats.", "note": "This is one small glass. Its step scatters from glass to glass by 0.6 to 1.2 V, depending on the layer, so only the mean of many is a prediction. A state's shares are as the DFT code divides it among the atoms, and another division would give other shares.", "zero_of_the_shifts": "The blank only adds HfO₂ to HfO₂, which should shift nothing, yet its vacuum step lies 0.21 ± 0.05 V from that of the stack with no layer, for an unknown cause. So the zero of these shifts is unsure by about that much, and those from the blank were mostly more negative than the measured ones. This layer's mean shift is negative from the blank and positive from the stack with no layer, so the calculation doesn't show which way it moves a threshold.", "threshold_shift_of_all_cells_V": {"mean": -0.13, "standard_error": 0.082, "cells": 127, "mean_from_the_stack_with_no_layer": 0.084}, "r2SCAN": {"vacuum_step_hafnia_less_silica_eV": -1.214, "slab_gap_eV": 4.369, "highest_filled_state_shares": {"Si": 0.0, "O": 0.93, "Hf": 0.06, "Y": 0.0, "Ta": 0.0}, "lowest_empty_state_shares": {"Si": 0.0, "O": 0.4, "Hf": 0.57, "Y": 0.0, "Ta": 0.03}, "threshold_shift_V": -0.53, "largest_force_left_eV_per_angstrom": 0.248, "dopants": {"Ta": {"effective_coordination_number": 4.57, "oxygen_bond_angstrom": 1.922, "share_of_its_oxygens_on_Si": 0.18, "share_of_its_oxygens_on_Hf": 0.82}, "Y": {"effective_coordination_number": 4.31, "oxygen_bond_angstrom": 2.228, "share_of_its_oxygens_on_Si": 0.33, "share_of_its_oxygens_on_Hf": 0.56}}, "Si_O_Si_bridges": 44, "oxygens_on_one_Si": 8, "O_O_bonds": 0}, "structure_from_the_learned_potentials": {"cell_angstrom": [10.5, 10.5, 28.0], "elements": "Si O O O O O O Si O Si O O Si O Si Si O O O O O O O Si O Si Si Si O Si O O Si O Si O O O Si Si O O O O O O Si Si O O O O O O Si Si O O O O O Si Si O O O O Si O Si O Si O Hf Hf O Hf Hf Hf O O Hf Hf O O Hf Hf O Hf O O O O O O O Hf O Hf Hf O O O Hf O O O O O O Hf O O Hf O O O Hf O O O Hf O O O Hf O Hf O O O O O O O Hf Hf O Hf Hf O O O O O Y Ta O O O O Y O O Ta O", "tags": "000101010101000101100110101010011100000101101001111000110010110010111110122221212221221211212122211112212211221111111222222112211121212112212111111111111111", "positions_angstrom": [[4.192, 7.309, 6.293], [10.113, 2.678, 6.969], [5.676, 0.878, 5.171], [4.647, 4.389, 12.095], [7.445, 2.252, 6.676], [4.735, 8.461, 10.219], [2.158, 2.069, 6.447], [4.463, 8.506, 11.847], [2.629, 6.923, 6.065], [1.576, 2.055, 12.42], [1.363, 6.406, 8.394], [2.57, 5.641, 10.759], [7.486, 5.762, 8.627], [6.693, 7.176, 8.514], [5.198, 10.013, 5.99], [8.524, 0.297, 9.86], [8.448, 8.192, 6.426], [7.798, 5.119, 10.082], [8.98, 6.84, 11.624], [10.499, 6.681, 6.026], [5.989, 3.708, 5.303], [3.718, 2.937, 10.285], [10.229, 8.921, 12.678], [3.377, 1.341, 7.243], [0.765, 6.603, 12.896], [1.363, 6.176, 6.766], [10.196, 10.492, 12.391], [5.959, 2.256, 6.053], [5.714, 9.409, 12.314], [1.162, 3.162, 7.129], [6.44, 9.789, 7.011], [8.903, 4.299, 12.427], [1.205, 6.132, 9.973], [9.864, 0.178, 10.808], [8.837, 1.728, 7.274], [5.156, 6.067, 5.934], [8.263, 9.516, 8.829], [6.666, 4.734, 7.673], [5.213, 7.354, 9.131], [0.93, 6.576, 14.494], [4.788, 8.552, 5.387], [3.157, 2.372, 12.867], [4.966, 5.905, 9.857], [4.737, 2.256, 7.153], [7.382, 0.393, 11.005], [1.644, 3.34, 8.685], [6.424, 5.077, 6.079], [6.308, 0.406, 12.228], [6.583, 0.679, 13.791], [0.89, 3.265, 13.159], [0.483, 1.291, 17.933], [8.926, 6.031, 7.944], [8.643, 1.626, 8.881], [3.774, 10.405, 6.659], [4.323, 2.832, 11.772], [9.031, 5.258, 11.15], [4.245, 7.67, 7.89], [7.83, 5.786, 5.578], [9.27, 0.716, 13.459], [1.404, 4.589, 6.442], [0.789, 7.607, 10.552], [10.407, 7.539, 11.904], [8.938, 6.659, 6.433], [8.978, 0.225, 6.661], [3.168, 9.092, 12.565], [2.813, 1.052, 8.74], [10.487, 5.114, 10.375], [2.386, 2.31, 9.644], [1.389, 1.967, 10.838], [4.13, 5.692, 11.228], [4.535, 6.894, 12.268], [8.029, 9.513, 7.219], [2.582, 2.285, 15.987], [9.522, 1.585, 22.402], [4.274, 9.418, 21.301], [0.775, 7.979, 22.826], [6.023, 1.583, 22.403], [1.026, 3.104, 17.384], [9.522, 6.834, 22.401], [4.312, 9.894, 19.074], [2.524, 8.302, 21.009], [7.772, 9.421, 21.305], [2.523, 6.831, 22.398], [4.325, 4.532, 19.05], [0.77, 5.538, 22.768], [0.773, 4.168, 21.3], [9.566, 5.454, 18.663], [7.768, 5.541, 22.775], [2.372, 0.265, 18.62], [0.784, 9.702, 19.294], [7.774, 2.733, 22.828], [8.134, 0.712, 17.007], [6.023, 3.054, 21.013], [2.89, 9.805, 16.848], [7.774, 7.982, 22.829], [4.272, 7.979, 22.827], [7.771, 4.171, 21.303], [9.467, 3.798, 17.525], [8.07, 0.438, 14.998], [4.169, 3.198, 17.16], [9.935, 9.239, 17.256], [2.523, 3.051, 21.008], [4.271, 2.73, 22.827], [6.282, 0.281, 18.665], [7.768, 0.292, 22.777], [9.511, 0.332, 20.818], [4.31, 4.008, 15.212], [8.508, 6.746, 17.482], [0.775, 2.73, 22.826], [2.518, 0.327, 20.816], [2.323, 5.86, 18.699], [5.674, 1.879, 17.549], [7.78, 9.511, 19.22], [2.31, 3.747, 14.646], [1.193, 0.541, 12.9], [0.609, 6.642, 18.074], [5.686, 6.908, 17.141], [0.773, 9.418, 21.3], [9.522, 8.306, 21.013], [6.018, 0.331, 20.817], [0.77, 0.289, 22.77], [4.273, 4.169, 21.3], [2.519, 5.577, 20.816], [5.912, 9.62, 17.038], [3.608, 7.329, 18.478], [6.023, 6.831, 22.402], [6.017, 5.58, 20.815], [5.971, 5.607, 18.63], [7.88, 1.718, 19.112], [0.824, 4.3, 19.191], [4.273, 0.288, 22.773], [0.896, 8.066, 15.189], [6.024, 8.304, 21.014], [0.459, 3.683, 15.532], [9.51, 5.581, 20.816], [9.068, 4.207, 14.436], [7.655, 2.809, 17.424], [9.522, 3.055, 21.013], [2.523, 1.582, 22.4], [9.441, 0.147, 18.662], [4.272, 5.537, 22.772], [10.003, 6.07, 15.123], [7.665, 4.594, 19.151], [8.199, 2.586, 15.345], [8.353, 8.848, 15.171], [2.559, 9.4, 14.606], [9.466, 7.831, 16.248], [4.115, 8.036, 15.352], [7.481, 5.257, 14.724], [2.27, 5.756, 14.717], [5.404, 1.686, 11.795], [5.537, 5.8, 15.206], [2.89, 2.168, 18.437], [6.108, 4.313, 17.09], [4.422, 8.529, 17.165], [2.536, 4.599, 17.182]]}, "structure_after_r2SCAN": {"cell_angstrom": [10.5, 10.5, 28.0], "elements": "Si O O O O O O Si O Si O O Si O Si Si O O O O O O O Si O Si Si Si O Si O O Si O Si O O O Si Si O O O O O O Si Si O O O O O O Si Si O O O O O Si Si O O O O Si O Si O Si O Hf Hf O Hf Hf Hf O O Hf Hf O O Hf Hf O Hf O O O O O O O Hf O Hf Hf O O O Hf O O O O O O Hf O O Hf O O O Hf O O O Hf O O O Hf O Hf O O O O O O O Hf Hf O Hf Hf O O O O O Y Ta O O O O Y O O Ta O", "tags": "000101010101000101100110101010011100000101101001111000110010110010111110122221212221221211212122211112212211221111111222222112211121212112212111111111111111", "positions_angstrom": [[4.192, 7.309, 6.293], [10.113, 2.678, 6.969], [5.676, 0.878, 5.171], [4.449, 4.45, 12.12], [7.445, 2.252, 6.676], [4.756, 8.493, 10.197], [2.158, 2.069, 6.447], [4.348, 8.623, 11.786], [2.629, 6.923, 6.065], [1.836, 2.069, 12.372], [1.363, 6.406, 8.394], [2.528, 5.877, 10.799], [7.486, 5.762, 8.627], [6.693, 7.176, 8.514], [5.198, 10.013, 5.99], [8.531, 0.306, 9.85], [8.448, 8.192, 6.426], [7.785, 5.114, 10.081], [8.847, 7.016, 11.464], [10.499, 6.681, 6.026], [5.989, 3.708, 5.303], [3.749, 3.009, 10.196], [10.018, 9.134, 12.584], [3.377, 1.341, 7.243], [0.509, 6.808, 12.87], [1.363, 6.176, 6.766], [10.131, 10.716, 12.373], [5.959, 2.256, 6.053], [5.409, 9.739, 12.278], [1.162, 3.162, 7.129], [6.44, 9.789, 7.011], [8.952, 4.54, 12.487], [1.161, 6.284, 9.984], [9.883, 0.358, 10.77], [8.837, 1.728, 7.274], [5.156, 6.067, 5.934], [8.263, 9.516, 8.829], [6.666, 4.734, 7.673], [5.213, 7.354, 9.131], [0.822, 7.033, 14.435], [4.788, 8.552, 5.387], [3.454, 1.963, 12.636], [4.948, 5.934, 9.903], [4.737, 2.256, 7.153], [7.398, 0.263, 11.006], [1.644, 3.34, 8.685], [6.424, 5.077, 6.079], [6.278, 0.596, 12.129], [6.488, 0.924, 13.695], [1.473, 3.515, 12.876], [0.403, 1.792, 17.727], [8.926, 6.031, 7.944], [8.643, 1.626, 8.881], [3.774, 10.405, 6.659], [4.417, 2.88, 11.657], [9.004, 5.404, 11.133], [4.245, 7.67, 7.89], [7.83, 5.786, 5.578], [9.213, 1.031, 13.387], [1.404, 4.589, 6.442], [0.684, 7.769, 10.49], [10.244, 7.754, 11.811], [8.938, 6.659, 6.433], [8.978, 0.225, 6.661], [2.951, 9.074, 12.402], [2.813, 1.052, 8.74], [10.466, 5.252, 10.389], [2.414, 2.324, 9.626], [1.472, 1.898, 10.825], [4.078, 5.803, 11.266], [4.55, 7.018, 12.294], [8.029, 9.513, 7.219], [2.524, 2.8, 15.814], [9.446, 2.071, 22.212], [4.199, 9.905, 21.111], [0.7, 8.466, 22.635], [5.948, 2.07, 22.212], [0.942, 3.583, 17.152], [9.446, 7.321, 22.21], [4.248, 10.33, 18.881], [2.448, 8.788, 20.818], [7.696, 9.908, 21.114], [2.448, 7.317, 22.208], [4.239, 4.973, 18.875], [0.694, 6.025, 22.577], [0.698, 4.654, 21.109], [9.503, 5.97, 18.478], [7.692, 6.027, 22.584], [2.3, 0.73, 18.421], [0.706, 10.193, 19.097], [7.699, 3.22, 22.638], [8.01, 1.206, 16.907], [5.948, 3.54, 20.822], [2.826, 10.196, 16.695], [7.699, 8.469, 22.638], [4.197, 8.466, 22.636], [7.696, 4.657, 21.112], [9.375, 4.375, 17.227], [7.971, 0.864, 14.912], [4.104, 3.689, 17.017], [9.892, 9.838, 16.994], [2.448, 3.538, 20.817], [4.196, 3.216, 22.636], [6.236, 0.784, 18.487], [7.693, 0.778, 22.586], [9.436, 0.818, 20.627], [4.277, 4.516, 15.076], [8.46, 7.347, 17.421], [0.7, 3.216, 22.636], [2.443, 0.813, 20.626], [2.276, 6.321, 18.531], [5.6, 2.383, 17.402], [7.72, 10.011, 19.034], [2.315, 4.312, 14.513], [1.134, 0.712, 12.974], [0.587, 7.168, 17.989], [5.732, 7.441, 16.948], [0.698, 9.904, 21.11], [9.446, 8.792, 20.823], [5.943, 0.817, 20.626], [0.694, 0.775, 22.579], [4.198, 4.655, 21.109], [2.444, 6.063, 20.625], [5.845, 10.137, 16.843], [3.733, 7.672, 18.365], [5.948, 7.318, 22.211], [5.942, 6.066, 20.624], [5.853, 6.128, 18.452], [7.799, 2.246, 18.974], [0.737, 4.771, 18.979], [4.198, 0.775, 22.582], [0.785, 8.577, 14.986], [5.949, 8.791, 20.823], [0.405, 4.121, 15.235], [9.435, 6.067, 20.625], [8.938, 4.693, 14.473], [7.541, 3.343, 17.305], [9.447, 3.542, 20.823], [2.448, 2.068, 22.209], [9.381, 0.656, 18.483], [4.197, 6.024, 22.581], [9.961, 6.543, 15.209], [7.593, 5.101, 18.958], [8.028, 3.05, 15.233], [8.185, 9.278, 15.045], [2.55, 9.778, 14.422], [9.374, 8.358, 16.111], [4.116, 8.474, 15.217], [7.414, 5.851, 14.6], [2.229, 6.326, 14.629], [5.75, 2.032, 11.544], [5.446, 6.369, 15.001], [2.8, 2.632, 18.244], [6.016, 4.832, 16.945], [4.41, 8.996, 17.036], [2.443, 5.086, 16.986]]}, "run_times": ["melt and quench of 2 cells with the learned potential PET-MAD, 64 runs (156 atoms): 2,221 to 5,518 s each on 4 vCPUs (AMD EPYC, Intel Xeon).", "r²SCAN relaxation, 127 runs (156 atoms): 96 to 543 s each on 16 vCPUs (AMD EPYC, Intel Xeon).", "HSE06 single point, 4 runs (156 atoms): 345 to 803 s each on 16 vCPUs (AMD EPYC, Intel Xeon)."]}